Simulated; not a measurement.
{"formula": "ScCuZn11", "space_group": "C2/m", "property": "optical response and colour of a metal", "method": {"name": "r²SCAN", "program": "dft", "known_error": "In our tests on 21 metals, its reflectance near 633 nm missed the measured one by 4 percentage points in the median, but by 19 to 28 in copper, TiN and AuAl₂, and in an earlier test by 38 in VN."}, "notes": ["The spectrum is that of independent particles, without local fields or spin–orbit coupling. The free electrons' damping isn't calculated, but taken as 0.1 eV. The transitions between bands are smeared by 0.1 eV, and their lifetimes, which would smooth peaks and dips, are left out.", "A reflectance is a flat surface's at normal incidence, and the colour is that of its mirror reflection in daylight. They and ε are means over polarisations. The film is free-standing and has that mean ε, and the sunlight is AM1.5G. The sphere is far smaller than the wavelength, and a value for a range is a mean over photon energy. The dip is the lowest clear local minimum from 390 to 750 nm, and its place is only rough.", "The lowest plasmon is taken as the first energy at which ε₁ rises through zero with an ε₂ under 2, or under 5 if that zero is sharp. The strongest peak of energy loss can lie far higher. Over 8 eV ε₁ often grazes zero, so the plasmon can be many eV wide, and another zero could have counted. Its energy hasn't been tested against measurement."], "structure": {"cell": {"a": 4.998, "b": 12.258, "c": 6.616, "beta": 112.23}, "sites": [["Sc", "2a", 0, 0, 0], ["Cu", "2d", 0, 0.5, 0.5], ["Zn", "2c", 0, 0, 0.5], ["Zn", "4e", 0.25, 0.25, 0], ["Zn", "8j", 0.1036, 0.3942, 0.2154], ["Zn", "8j", 0.1848, 0.1733, 0.3536]], "relaxed_in": "r²SCAN", "starting_structure": "a calculated one from the Alexandria database"}, "values": {"unscreened_plasma_energy_of_free_electrons_eV": 5.71, "least_unscreened_plasma_energy_over_polarisations_eV": 5.11, "polarisation_of_plasmon_and_onset": "in the direction in which the crystal conducts best", "lowest_plasmon_eV": 12.52, "interband_onset_eV": null, "reflectance_percent": {"450 nm": 63, "550 nm": 59, "633 nm": 60, "650 nm": 60}, "permittivity_at_633_nm": {"ε1": -1.8, "ε2": 25}, "dip_in_reflectance": {"wavelength_nm": 570, "reflectance_percent": 59}, "interband_ε2": {"0.5 eV": 84, "0.75 eV": 50, "1 eV": 43, "1.25 eV": 29, "1.5 eV": 23, "2 eV": 24, "3 eV": 23, "5 eV": 4.6}, "plasmonic_quality_−ε1/ε2_at_633_nm": 0.07, "colour_CIELAB": {"L*": 82, "a*": 2, "b*": -3, "C*": 4}, "sunlight_absorbed_by_an_opaque_piece_percent": 32, "daylight_through_a_10_nm_film_percent": 16, "width_of_hyperbolic_range_eV": 0.0, "absorption_of_a_small_sphere_in_water_um2_per_um3": {"400 to 700 nm": 10, "700 to 1350 nm": 4.2}, "mean_interband_ε2_from_800_to_2500_nm": 42}, "ground_state": {"method": "r²SCAN", "program": "dft", "energy_above_hull_meV_per_atom": 0, "magnetic_order": "none"}, "notes_on_the_results": {"notes": ["The free electrons' plasma energy is 5.71 eV (6.7 along a, 5.2 along b and 5.1 perpendicular to the ab plane). The plasmon is given for light polarised in the direction in which the crystal conducts best. That polarisation's ε₁ first rises through zero at 2.51 eV, but with an ε₂ of 19 that is too damped to count as a plasmon. The lowest zero that is sharp, or has little loss, is the plasmon at 12.52 eV.", "For light polarised in the direction in which the crystal conducts best, the ε₂ of the transitions between bands is already over 1 at 0.3 eV, the lowest energy that is looked at, so no onset is given. A clear window, in which it stays under 1 just above the plasmon, is looked for only where the plasmon lies under 5 eV.", "At 633 nm, by axis, ε is −9.4 + 18i along a, −0.33 + 29i perpendicular to the ab plane and 4.2 + 28i along b. Depending on the polarisation, the reflectance runs from 57 to 64%, a contrast of 7 points.", "The absorption of a small sphere of it in water has no strong, clear peak between 0.5 and 5 eV, but rises to 63 μm² per μm³ by 5 eV. The sphere's plasmon needs ε₁ near −3.5 and a small ε₂.", "From 1.63 eV to 2.32 eV, ε₁ is negative for one polarisation and positive for another, and that is the widest of several such stretches. But to count as hyperbolic it has to be larger in size than ε₂ in both, and no such range is 0.05 eV wide. Within that stretch it comes nearest at 1.84 eV, where ε is −11 + 19i along a and 4.4 + 26i along b."]}, "run_times": {"this_property": ["r²SCAN single point with independent-particle optics (13 atoms, 375 k-points, 147 bands, k·p interpolation between the k-points): 1.9 min on 16 vCPUs (AMD EPYC)."]}}